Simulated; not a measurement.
{"formula": "CuFe3(PO4)4", "space_group": "Pm", "property": "magnetic ground state among collinear orders", "method": {"name": "r²SCAN+U (U = 2.5 eV on Fe)", "program": "dft", "known_error": "On oxides and halides with a U in our tests, it told rightly whether a magnet has a net moment or is an antiferromagnet in 158 of 184, missed measured ordered moments by 0.3 μB on average, and gave an order to 10 of 11 that really have none. Its competing phases and elements may have used one too. Put on one zero, their energies agreed within 0.13 meV per atom in nine of ten, but about one magnetic run in fifty ended in another state."}, "notes": ["The moments are spins alone, and a site's is that within a sphere whose radius is about 0.4 of its atom's shortest bond.", "A label such as Fe1 counts that element's sites, in the structure's order.", "r²SCAN binds monovalent Cu in oxides too weakly against divalent Cu and the metal, by about 0.1 eV for each Cu atom in our test against measurement. So it makes Cu₂O unstable against CuO and Cu, though the real one is stable.", "In our tests on oxides, the gap in r²SCAN with a U missed measured ones by 0.5 eV on average, and was about as often too wide as too narrow."], "caution": "Some of these results are doubtful; see the notes after them.", "structure": {"cell": {"a": 4.85, "b": 5.869, "c": 9.883, "beta": 92.54}, "sites": [["Cu", "1a", -0.0053, 0, 0.0025], ["Fe", "1a", 0.3215, 0, 0.5288], ["Fe", "1b", 0.4121, 0.5, 0.0936], ["Fe", "1b", 0.8241, 0.5, 0.5793], ["P", "1a", 0.4637, 0, 0.2045], ["P", "1a", 0.789, 0, 0.7062], ["P", "1b", 0.2559, 0.5, 0.4024], ["P", "1b", 0.9319, 0.5, 0.9061], ["O", "1a", 0.0951, 0, 0.6848], ["O", "1a", 0.1461, 0, 0.1725], ["O", "1a", 0.4927, 0, 0.3591], ["O", "1a", 0.7423, 0, 0.8587], ["O", "1b", 0.1835, 0.5, 0.2526], ["O", "1b", 0.5665, 0.5, 0.4281], ["O", "1b", 0.6283, 0.5, 0.9284], ["O", "1b", 0.9983, 0.5, 0.7576], ["O", "2c", 0.0958, 0.3032, 0.982], ["O", "2c", 0.1169, 0.2975, 0.4783], ["O", "2c", 0.5936, 0.2128, 0.1442], ["O", "2c", 0.632, 0.2015, 0.6338]], "relaxed_in": "r²SCAN+U (U = 2.5 eV on Fe)", "starting_structure": "a calculated one from the Alexandria database"}, "values": {"magnetic_order": "antiferromagnetic", "kind_of_order_is_decided_in_this_method": true, "net_moment_μB_per_formula_unit": 0.0, "site_moments_μB": {"Fe1": [3.95, -3.95], "Fe2": [4.01, -4.01], "Fe3": [3.95, -3.95], "O1": [0.08, -0.08], "O3": [0.09, -0.09], "O5": [0.08, -0.08], "O6": [0.1, -0.1], "O7": [0.07, -0.07], "O8": [0.07, -0.07], "O9": [0.04, -0.04], "O11": [0.09, -0.09]}, "list_of_orders": [{"order": "the ground state's order (spins opposed in all of the Fe1–Fe3 pairs at 3.84 Å, none of the Fe2–Fe3 pairs at 5.11 Å and all at 5.53 Å)", "energy_meV_per_magnetic_atom": -37}, {"order": "spins opposed in all of the Fe1–Fe3 pairs at 3.84 Å, none of the Fe2–Fe3 pairs at 5.11 Å and none at 5.53 Å", "energy_meV_per_magnetic_atom": -35}, {"order": "spins opposed in half of the Fe1–Fe3 pairs at 3.84 Å, all of the Fe2–Fe3 pairs at 5.11 Å and all at 5.53 Å", "energy_meV_per_magnetic_atom": -33}, {"order": "parallel spins", "energy_meV_per_magnetic_atom": 0}]}, "ground_state": {"method": "r²SCAN+U", "program": "dft", "energy_above_hull_meV_per_atom": 33}, "notes_on_the_results": {"notes": ["By their coarse meshes of k-points, the list's energies can be several meV off.", "Spins are opposed in all of the Fe1–Fe3 pairs at 3.84 Å and in none of the Fe1–Fe1 pairs at 4.85 Å.", "This is the lowest state found from 25 collinear starts. The list's distances and energies, per Fe, are from rougher runs with fewer k-points, on the structure relaxed from parallel spins. With the two compared states relaxed and with the full k-points, this state lies 37 meV per Fe below parallel spins. The list leaves out further states, from −33 up.", "The electrons with a U may settle in several states, and this is the lowest that a search found in this cell."]}}